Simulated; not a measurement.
{"formula": "Hf3GeN2", "space_group": "P6_3/mmc", "property": "plasma frequency and Fermi velocity", "method": {"name": "r²SCAN", "program": "The DFT code and BoltzTraP2 26.3.1", "known_error": "In our tests on 28 metals, its plasma frequencies missed the measured ones by 13% in the median and were mostly too high, most of all in the magnets Fe and FeSn, at 1.7 and 2.6 times the measured."}, "notes": ["BoltzTraP2 interpolated the bands from 1800 irreducible k-points. The sums over the Fermi surface are at 300 K, without spin–orbit coupling. The plasma frequency is Drude's, unscreened. All electrons are taken to have one mean free path λ, which isn't calculated. Correlations that make electrons heavier are left out."], "structure": {"cell": {"a": 3.182, "c": 19.034}, "sites": [["Hf", "2a", 0, 0, 0], ["Hf", "4f", "1/3", "2/3", 0.138], ["Ge", "2b", 0, 0, 0.25], ["N", "4f", "1/3", "2/3", 0.5673]], "relaxed_in": "r²SCAN", "starting_structure": "a calculated one from the Open Quantum Materials Database"}, "values": {"plasma_frequency_eV": 4.5, "rms_fermi_velocity_1e5_m_per_s": 6.14, "resistivity_times_mean_free_path_1e-16_ohm_m2": 15.6, "lowest_plasma_frequency_eV": 4.44, "highest_plasma_frequency_eV": 4.53, "resistivity_times_mean_free_path_along_best_axis_1e-16_ohm_m2": 15.2, "resistivity_times_mean_free_path_along_worst_axis_1e-16_ohm_m2": 16.4}, "ground_state": {"method": "r²SCAN", "program": "dft", "energy_above_hull_meV_per_atom": 97, "magnetic_order": "none"}, "notes_on_the_results": {"notes": ["The plasma frequency is 4.53 eV in the ab plane and 4.44 along c, with a root mean square of 4.50. On their own k-mesh, these sums have 0.29 states per eV and atom at the Fermi level.", "The resistivity times λ is 15.2 × 10⁻¹⁶ Ω m² in the ab plane and 16.4 along c, with a harmonic mean of 15.6."]}, "run_times": {"this_property": ["r²SCAN single point with band energies (12 atoms, 288 k-points, bands at 54 k-points): 22 s on 4 vCPUs (AMD EPYC).", "r²SCAN single point with band energies, 9 runs (12 atoms, 288 k-points): from 11 s (bands at 144 k-points) to 30 s (bands at 900 k-points) on 16 vCPUs (AMD EPYC), summing to 3.6 min.", "BoltzTraP2, band interpolation and Boltzmann transport, 5 runs (12 atoms, 8 bands): from 9 s (54 irreducible k-points) to 37 s (1,800 irreducible k-points) on 4 vCPUs (Intel Xeon), summing to 89 s.", "Together these used 65 vCPU-minutes."]}}